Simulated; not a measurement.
{"what": "The passage of one Y atom through graphene with a 21.8° tilt boundary of pentagons and heptagons.", "series": ["Metals through graphene with a 21.8° tilt boundary of pentagons and heptagons (the metal changes)", "Y through openings in graphene (the opening changes)"], "method": "Plane-wave PAW DFT in our DFT code, with a smooth cutoff about 390 eV, Gaussian smearing of 0.05 eV, a dipole correction and a search for lower electronic states at each minimum and top. Structures, and every value that names no other method, are from r²SCAN+rVV10 on a shifted 2×2 k-mesh, at its own lattice constant. The values of HSE06+rVV10, rev-vdW-DF2, RPBE are single points at those structures, and not their own minima or saddles. HSE06's rVV10 has our DFT code's own fitted damping. RPBE has no dispersion. Each value under energies includes the change that r²SCAN+rVV10 gave on a shifted 4×4 k-mesh. The periodic cell is neutral, with one guest, and the sheet free-standing, with no substrate, metal film or field. Energies are static, with no zero-point or thermal terms, and with collinear spin and no spin–orbit coupling.", "search": "The learned potential PET-MAD-S 1.6 proposed the structures: it dropped the atom on up to ten spots of each face (or of one, where they're alike) and put it at 16 random places in the sheet, all within 2.3 Å of the defect's middle, and relaxed 14 ways through, of which 1 had its minima relaxed in DFT. The minima and tops given here were then relaxed in r²SCAN+rVV10, with every atom free and the cell fixed, the tops by a climbing elastic band. The atom was also dropped into the widest channel in r²SCAN+rVV10 itself. The path is the lowest over all those hops, which may be joined through copies by symmetry. Hops that looked far lower than the highest weren't climbed. No path was tried on which the atom stays behind in place of one of the sheet's, so a lower route may exist.", "lab_check": "The barriers are unchecked, as we found no measured one for a metal's passage through a known opening. Against related measurements, mostly on supported sheets or bulk crystals, r²SCAN+rVV10 missed two of our marks. Taking a top under the free atom's energy plus 0.3 eV as passable, it gave 4 of 5 reported outcomes (3 of them inferred with DFT's help), but not the only one that was blocked, Au at bilayer silica. For K on graphene it gave a binding 46% (0.46 eV) stronger, and a height just over 7% lower, than those on graphite, against marks of 25% and 7%. It met our marks on 6 bond lengths in graphene's holes (1.2% off on average; 4 are EXAFS fits of N-doped carbon powders) and on adatoms' sites and magnetism (5 of 6 right, but not Co's site).", "known_errors": "The search can miss a lower path or minimum. A second one, with other random starts and twice the effort, moved 5 of 58 random cases' barriers by over 0.1 eV: one down by 0.4 eV (53%), and four up by 8 to 14%. Another learned potential led DFT to a barrier over 0.1 eV lower in 2 of 27 (by 4 to 5%), and to such a deeper minimum in 1 of 28 (by 7% of its binding). Cells about twice as large moved 10 barriers by 0.05 eV on average (1.5% of their mean, but 45% of the smallest), and their binding energies by up to 7%, though the cases that depend most on the k-mesh weren't among them. In 4 cases VASP, on the same structures, differed by up to 0.02 eV in the barrier (at most 8%) and up to 0.13 eV in the binding energy (29% of that one).", "definitions": "A minimum counts if the guest has pulled none of the sheet's atoms from its place and lies within 3.1 Å of the defect's axis, or else only where no other was found. A landing is the lowest such one that an atom dropped from that side relaxed into, which can lie within the sheet, or at which the proposed paths stopped at over 0.5 Å from the middle on that side, if the way from there has the same top. A barrier is the path's top over that landing, so it leaves out the energy to get away again afterwards. The binding energy is the free atom's and the empty sheet's, less that of the deepest minimum that counts, which needn't lie on the path. A height is over the sheet's middle plane, as that lies about the atom. The solid metal is hcp Y.", "empty_sheet": {"cell": "C96", "unstrained_lattice_constant_A": 2.455, "faces_are_alike": true, "widest_straight_channel_radius_to_the_nuclei_A": 1.54, "buckling_A": 0.11, "cell_moment_muB": {"r²SCAN+rVV10": 0.0, "HSE06+rVV10": 0.0, "rev-vdW-DF2": 0.0, "RPBE": 0.0}, "work_function_of_the_upper_face_eV": 4.41, "about": "The cell holds two opposed boundaries, 9.7 Å apart, and its sides were relaxed before the guest came."}, "free_atom_moment_muB": {"r²SCAN+rVV10": 1.0, "HSE06+rVV10": 1.0, "rev-vdW-DF2": 1.0, "RPBE": 1.0}, "energies": {"barrier_from_above_eV": {"r²SCAN+rVV10": 6.72, "HSE06+rVV10": 7.21, "rev-vdW-DF2": 6.53, "RPBE": 6.09}, "binding_energy_eV": {"r²SCAN+rVV10": 2.89, "HSE06+rVV10": 2.97, "rev-vdW-DF2": 2.79, "RPBE": 2.07}, "top_over_the_free_atom_eV": {"r²SCAN+rVV10": 3.83, "HSE06+rVV10": 4.24, "rev-vdW-DF2": 3.73, "RPBE": 4.02}, "deepest_minimum_over_the_solid_metal_eV": {"r²SCAN+rVV10": 1.44}, "top_over_the_solid_metal_eV": {"r²SCAN+rVV10": 8.17}, "deepest_minimum_over_an_adatom_on_the_perfect_sheet_eV": {"r²SCAN+rVV10": -1.14, "HSE06+rVV10": -1.28, "rev-vdW-DF2": -1.1, "RPBE": -1.12}, "top_over_an_adatom_on_the_perfect_sheet_eV": {"r²SCAN+rVV10": 5.58, "HSE06+rVV10": 5.94, "rev-vdW-DF2": 5.43, "RPBE": 4.97}}, "agreement": {"barrier_from_above": "The 4 functionals span 1.12 eV (17% of r²SCAN+rVV10's value), and agree on the sign.", "binding_energy": "The 4 functionals span 0.90 eV (31% of r²SCAN+rVV10's value), and agree on the sign.", "top_over_the_free_atom": "The 4 functionals span 0.51 eV (13% of r²SCAN+rVV10's value), and agree on the sign."}, "rates": {"about": "log₁₀ of the passages a second of an atom at the upper landing, by Arrhenius's law with an assumed, and not calculated, attempt frequency of 10¹³ per second. It leaves out getting away on the far side, and the atom's leaving by easier ways.", "at_100_C": {"r²SCAN+rVV10": -77.8, "HSE06+rVV10": -84.4, "rev-vdW-DF2": -75.2, "RPBE": -69.3, "spread_in_decades": 15.1}, "at_400_C": {"r²SCAN+rVV10": -37.3, "HSE06+rVV10": -41.0, "rev-vdW-DF2": -35.9, "RPBE": -32.6, "spread_in_decades": 8.4}}, "landing_from_above": {"height_A": 1.82, "nearest_neighbours_A": {"C": [2.43, 2.43, 2.47, 2.51, 2.51, 2.54, 2.54]}, "guest_hirshfeld_moment_muB": 0.6, "guest_bader_charge_e": 1.42, "largest_move_of_a_sheet_atom_A": 0.33, "cell_moment_muB": {"r²SCAN+rVV10": 0.98, "HSE06+rVV10": 1.0, "rev-vdW-DF2": 0.86, "RPBE": 0.86}, "about_the_moments": "On the finer k-mesh r²SCAN+rVV10 gives the cell 0.63 μB, so these moments, and the splitting of any levels, come partly from the coarser one.", "work_function_of_the_upper_face_eV": 3.81}, "top_of_the_path": {"height_A": -0.24, "nearest_neighbours_A": {"C": [2.16, 2.19, 2.35, 2.35, 2.52, 2.54, 2.67, 2.7, 2.7]}, "guest_hirshfeld_moment_muB": 0.02, "guest_bader_charge_e": 1.93, "sheet_bonds_opened": ["C–C from 1.49 to 3.62 Å", "C–C from 1.43 to 3.46 Å"], "largest_move_of_a_sheet_atom_A": 2.25, "cell_moment_muB": {"r²SCAN+rVV10": 1.0, "HSE06+rVV10": 1.0, "rev-vdW-DF2": 0.93, "RPBE": 0.97}, "work_function_of_the_upper_face_eV": 4.67, "energy_of_bending_the_sheet_alone_eV": 12.47}, "path": {"about": "From above to below, in r²SCAN+rVV10, without the finer mesh. Energies count from the landing from above, and the images' include the smearing's entropy.", "steps": [{"minimum_eV": 0.0, "height_A": 1.82, "nearest_neighbours_A": {"C": [2.43, 2.43, 2.47, 2.51, 2.51, 2.54, 2.54]}}, {"hop": "climbed", "top_eV": 6.75, "images_height_A": [1.82, 1.83, 1.79, 1.33, -0.24, -1.81, -1.96, -2.13, -1.82], "images_eV": [0.0, 0.07, 1.74, 6.02, 6.75, 3.46, 0.49, 0.8, 0.0], "images_cell_moment_muB": [1.0, 1.0, 0.0, 1.0, 1.0, 1.0, 1.0, 1.0, 1.0], "its_dips_relaxed": [{"minimum_eV": 0.2, "height_A": -2.0, "nearest_neighbours_A": {"C": [2.33, 2.36, 2.59, 2.63, 2.67, 2.72, 2.76]}}]}, {"minimum_eV": 0.0, "height_A": -1.82, "nearest_neighbours_A": {"C": [2.43, 2.43, 2.47, 2.51, 2.51, 2.54, 2.54]}}], "crosses_this_far_from_the_axis_A": 0.9}, "structures": {"about": "Cartesian positions in Å, from r²SCAN+rVV10, of the guest and of 24 of the sheet's atoms about its way.", "cell": [[13.051, 0.0, 0.0], [0.0, 19.346, 0.0], [0.0, 0.0, 14.0]], "empty": ["C -2.78 1.10 0.05", "C -1.43 0.72 0.05", "C 0.95 1.38 0.04", "C -0.44 1.71 0.04", "C 1.84 2.52 0.03", "C 1.38 3.87 0.01", "C -0.92 3.08 0.02", "C 3.74 -1.10 0.05", "C 3.26 2.38 0.04", "C 3.26 -2.38 0.04", "C -2.31 -3.41 0.02", "C 2.89 0.00 0.06", "C 1.50 0.00 0.05", "C 3.74 1.10 0.05", "C 1.84 -2.52 0.03", "C -0.44 -1.71 0.04", "C 0.95 -1.38 0.04", "C -0.92 -3.08 0.02", "C 0.00 -4.16 0.01", "C 1.38 -3.87 0.01", "C -1.43 -0.72 0.05", "C -3.64 0.00 0.06", "C -2.78 -1.10 0.05", "C -3.27 -2.38 0.04"], "landing_from_above": ["Y -0.12 0.01 1.63", "C -2.81 1.11 -0.22", "C -1.44 0.72 -0.28", "C 0.95 1.40 -0.17", "C -0.45 1.73 -0.21", "C 1.86 2.54 -0.10", "C 1.39 3.87 -0.05", "C -0.92 3.10 -0.10", "C 3.75 -1.11 -0.15", "C 3.26 2.39 -0.11", "C 3.26 -2.39 -0.09", "C -2.32 -3.42 -0.07", "C 2.91 0.00 -0.19", "C 1.52 0.00 -0.22", "C 3.75 1.11 -0.16", "C 1.86 -2.54 -0.08", "C -0.45 -1.73 -0.20", "C 0.95 -1.40 -0.16", "C -0.92 -3.10 -0.09", "C 0.00 -4.17 -0.02", "C 1.39 -3.87 -0.03", "C -1.44 -0.72 -0.27", "C -3.65 0.00 -0.20", "C -2.81 -1.11 -0.21", "C -3.28 -2.38 -0.12"], "top_of_the_path": ["Y 0.80 -0.43 0.19", "C -2.79 1.11 -0.65", "C -1.42 0.73 -0.80", "C 0.98 1.60 -0.59", "C -0.44 1.80 -0.67", "C 1.83 2.60 -0.15", "C 1.37 3.94 -0.16", "C -0.95 3.14 -0.44", "C 3.85 -1.13 0.82", "C 3.23 2.36 0.23", "C 3.35 -2.43 0.74", "C -2.35 -3.43 -0.26", "C 3.07 -0.04 1.27", "C 2.06 -0.47 2.17", "C 3.73 1.13 0.69", "C 1.97 -2.67 1.07", "C -0.54 -1.84 -0.74", "C 1.53 -1.71 2.03", "C -0.96 -3.11 -0.29", "C -0.01 -4.13 0.13", "C 1.37 -3.87 0.49", "C -1.48 -0.79 -0.83", "C -3.67 0.00 -0.58", "C -2.84 -1.12 -0.65", "C -3.30 -2.38 -0.42"]}, "run_times": ["relaxation with r²SCAN+rVV10 in our DFT code (2 atoms): 4 s on 8 vCPUs (AMD EPYC).", "starting structures, relaxed by the learned potential PET-MAD-S 1.6 (96 atoms): 95 s on 4 vCPUs (AMD EPYC).", "relaxation with r²SCAN+rVV10 in our DFT code (96 atoms): 37 s on 16 vCPUs (AMD EPYC).", "r²SCAN+rVV10 relaxations in our DFT code, with searches for lower electronic states, 8 runs (96 to 97 atoms): 43 to 417 s each on 16 vCPUs (AMD EPYC, Intel Xeon).", "a search for resting places and paths, by the learned potential PET-MAD-S 1.6 (97 atoms): 1,254 s on 8 vCPUs (AMD EPYC).", "r²SCAN+rVV10 climbing elastic band in our DFT code, with a search for lower electronic states at its top (97 atoms): 3,419 s on 16 vCPUs (AMD EPYC).", "single points in our DFT code, with searches for lower electronic states, by r²SCAN+rVV10, rev-vdW-DF2, RPBE, 4 runs (1 to 97 atoms): 76 to 377 s each on 16 vCPUs (AMD EPYC).", "HSE06+rVV10 single point in our DFT code, started from r²SCAN+rVV10's, with searches for lower electronic states, 4 runs (1 to 97 atoms): 22 to 34 s each on one H200.", "single points in our DFT code, with searches for lower electronic states, by r²SCAN+rVV10 (96 atoms): 343 s on 16 vCPUs (AMD EPYC).", "r²SCAN+rVV10 relaxation of the solid metal in our DFT code (2 atoms): 37 s on 8 vCPUs (AMD EPYC)."]}